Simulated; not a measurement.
{"formula": "VMn2Si6", "space_group": "C222", "property": "magnetic moments under pressure", "method": {"name": "r²SCAN, from cells of slightly less and more volume with the shape and atoms relaxed, at 0 K", "program": "dft", "known_error": "In our tests of r²SCAN on three strongly magnetic metals, the net moment's fall with pressure was within 12% of the measured one in two of them, but three times too small in YFe₂, and in 29 crystals whose d ln m/d ln V was 1 or more, another meta-GGA found no magnetic order in half, and typically differed by a factor of two in the rest."}, "notes": ["The remaining notes are on the crystal's structure and ground state.", "r²SCAN can give a metal moments that are too large, or that the real one lacks, and can choose the wrong order."], "caution": "Some of these results are doubtful; see the notes after them.", "structure": {"cell": {"a": 4.421, "b": 7.528, "c": 6.357}, "sites": [["V", "2a", 0, 0, 0], ["Mn", "4k", 0.25, 0.25, 0.667], ["Si", "4g", 0, 0.3328, 0], ["Si", "8l", 0.2491, 0.4158, 0.3346]], "relaxed_in": "r²SCAN", "starting_structure": "a calculated one from the Alexandria database"}, "values": {"log_moment_slope_with_log_volume": 4.53, "hydrostatic_bulk_modulus_GPa": 184}, "ground_state": {"method": "r²SCAN", "program": "dft", "energy_above_hull_meV_per_atom": 57, "magnetic_order": "antiferromagnetic"}, "notes_on_the_results": {"notes": ["With 2% less and more volume (steps of 0.02 in ln V), and the shape and atoms relaxed, in the same magnetic order, the pressure changes by +3.90 and −3.46 GPa, which is a bulk modulus of 184 GPa. Each 1% of volume changes a by 0.36%, b by 0.35% and c by 0.29%.", "The integral of the spin density's size, which is 0.34 μB per atom, changes by −8.40% when squeezed and by +9.72% when stretched, so d ln m/d ln V is 4.53.", "Its elastic constants didn't settle whether the structure is mechanically stable, and these results are for it with its symmetry kept."]}, "run_times": {"this_property": ["r²SCAN relaxation in a fixed cell, 6 runs (18 atoms, 480 k-points, spin-polarised): from 51 s (3 steps) to 2.6 min (4 steps) on 16 vCPUs, summing to 7.9 min."]}}